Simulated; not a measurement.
{"formula": "Gd2O3", "space_group": "C2/m", "property": "orbital make-up of the electronic states", "method": {"name": "r²SCAN, with Löwdin's projections of the states", "program": "our DFT code", "known_error": "In our tests on 61 crystals, our DFT code and VASP agreed within 0.05 eV on a centre and 1 point on a share nine times in ten, but another choice of orbitals often changes a share by 10 to 60% of itself, and typically moves a centre by 0.1 eV, or by 0.3 for an early metal's d and 0.7 for a metal's p."}, "notes": ["Our DFT code projects the states on free atoms' orbitals, made orthogonal by Löwdin's method, and our own script averages over energy, so counts and shares are approximate.", "A shell's centre is the mean energy of the middle 80% of its filled states, over all its element's atoms, and its marks are the means around their 10% and 90% points. Its count includes its share of the bonds, so a formally empty shell has one too.", "What a shell has below the lowest energy that is counted, as in the 2s bands of N, O and F, is left out, so its count can be short.", "r²SCAN puts Gd's filled 4f states about 3 eV too high, and its empty ones too low.", "Energies are from the valence-band top, and states are counted down to −12 eV. A shell may have gaps between its marks, so its centre is a mean and needn't be a level. Weight in a distant band can pull a mark far out, and the centre too.", "The shares of the highest filled and the lowest empty state are means over any states that are degenerate with them. Those within 0.3 eV can differ, since a flatter band nearby can outweigh that state.", "The rest of the states lies in shells that aren't named, such as most elements' outer s, or in no orbital, as between the atoms. Most metals' empty p shells aren't projected on, so their neighbours' counts and shares take in part of that weight.", "The d shell of Gd is wide enough to take in part of the neighbours' states, so its weight in the filled states can be too high.", "These states are calculated without spin–orbit coupling, which would split Gd 4f.", "The remaining notes are on the crystal's structure and ground state.", "A real form can lie above another if it is made at high pressure or temperature. DFT can also misrank two forms, as r²SCAN puts rutile above anatase, and hcp Co above bcc.", "The gap in r²SCAN is typically 20 to 30% too narrow, by our tests.", "r²SCAN can choose the wrong magnetic order, or give one to a crystal that really has none."], "caution": "The crystal's structure or ground state is in some doubt; see the notes after the results.", "structure": {"cell": {"a": 14.129, "b": 3.563, "c": 8.756, "beta": 100.1}, "sites": [["Gd", "4i", 0.1349, 0, 0.4883], ["Gd", "4i", 0.1905, 0, 0.1376], ["Gd", "4i", 0.4669, 0, 0.187], ["O", "2a", 0, 0, 0], ["O", "4i", 0.0281, 0, 0.6565], ["O", "4i", 0.2952, 0, 0.3756], ["O", "4i", 0.3249, 0, 0.029], ["O", "4i", 0.3719, 0, 0.7166]], "relaxed_in": "r²SCAN", "starting_structure": "a calculated one from the Materials Project"}, "values": {"filled_shells": {"Gd 5d": {"electrons_per_atom": 1.2, "centre_eV": -2.2, "lower_mark_eV": -3.2, "upper_mark_eV": -0.9}, "Gd 4f": {"electrons_per_atom": 7.1, "centre_eV": -2.1, "lower_mark_eV": -2.5, "upper_mark_eV": -1.3}, "O 2p": {"electrons_per_atom": 4.9, "centre_eV": -1.64, "lower_mark_eV": -3.0, "upper_mark_eV": -0.4}}, "shares_within_0.3_eV_of_the_valence_band_top_percent": {"O 2p": 82, "Gd 4f": 12, "Gd 5d": 3, "the rest": 3}, "shares_within_0.3_eV_of_the_conduction_band_bottom_percent": {"Gd 5d": 51, "Gd 4f": 35, "O 2p": 7, "the rest": 7}, "shares_of_the_highest_filled_state_percent": {"O 2p": 79, "Gd 4f": 17, "Gd 5d": 2, "the rest": 2}, "shares_of_the_lowest_empty_state_percent": {"Gd 5d": 54, "Gd 4f": 27, "O 2p": 8, "the rest": 12}}, "ground_state": {"method": "r²SCAN", "program": "our DFT code", "energy_above_hull_meV_per_atom": 21, "magnetic_order": "antiferromagnetic"}, "notes_on_the_results": {"notes": ["The remaining notes are on the crystal's structure and ground state.", "The crystal lies 21 meV per atom above another structure of this formula, a measured one (COD 4004084) in space group Ia-3."]}, "run_times": {"this_property": ["Our DFT code, r²SCAN single point with density of states (30 atoms, 63 k-points, 448-point k-mesh for the density of states, spin-polarised): 5.3 min on 16 vCPUs (AMD EPYC)."]}}